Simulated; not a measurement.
{"formula": "CsAgSrBr4", "space_group": "P2_1/m", "property": "electric field gradients and quadrupole couplings", "method": {"name": "r²SCAN+rVV10", "program": "dft", "known_error": "In our tests on 74 crystals, 83 quadrupole couplings of various elements lay typically 10% from the measured ones, and within 25% four times in five, though small ones can be far off."}, "notes": ["The gradients are for atoms at rest. Vzz is the tensor's principal value of largest size. A coupling is the size of eQVzz/h, for the isotope's tabulated quadrupole moment Q (Stone, IAEA, INDC(NDS)-0833, 2021). A site's number counts its element's sites in the structure's order.", "The remaining notes are on the crystal's structure and ground state.", "r²SCAN+rVV10 puts Cu's and Ag's filled d levels too high, so such a compound's gap is typically 1 to 2 eV too narrow, and can close."], "values": {"sites": {"Cs": {"Vzz_1e21_V_per_m2": -5.68, "asymmetry": 0.08, "isotope": "133Cs", "quadrupole_coupling_size_MHz": 0.471, "highest_NQR_line_MHz": 0.101}, "Ag": {"Vzz_1e21_V_per_m2": -3.21, "asymmetry": 0.49}, "Sr": {"Vzz_1e21_V_per_m2": -4.4, "asymmetry": 0.72, "isotope": "87Sr", "quadrupole_coupling_size_MHz": 32.5, "highest_NQR_line_MHz": 5.17}, "Br1": {"Vzz_1e21_V_per_m2": 11.1, "asymmetry": 0.02, "Vzz_axis": "towards a neighbouring Ag", "isotope": "79Br", "quadrupole_coupling_size_MHz": 82.7, "highest_NQR_line_MHz": 41.4}, "Br2": {"Vzz_1e21_V_per_m2": 15.2, "asymmetry": 0.43, "Vzz_axis": "towards a neighbouring Ag", "isotope": "79Br", "quadrupole_coupling_size_MHz": 114, "highest_NQR_line_MHz": 58.5}, "Br3": {"Vzz_1e21_V_per_m2": 5.86, "asymmetry": 0.23, "Vzz_axis": "at 14° to its shortest bond (to Ag)", "isotope": "79Br", "quadrupole_coupling_size_MHz": 43.7, "highest_NQR_line_MHz": 22.0}}}, "structure": {"cell": {"a": 7.099, "b": 7.381, "c": 9.803, "beta": 110.86}, "sites": [["Cs", "2e", 0.2164, 0.25, 0.0497], ["Ag", "2e", 0.7704, 0.25, 0.6833], ["Sr", "2e", 0.2313, 0.25, 0.5563], ["Br", "2e", 0.5364, 0.25, 0.4053], ["Br", "2e", 0.581, 0.25, 0.8663], ["Br", "4f", 0.0403, 0.5155, 0.7106]], "relaxed_in": "r²SCAN+rVV10", "starting_structure": "a calculated one from the Alexandria database"}, "ground_state": {"method": "r²SCAN+rVV10", "program": "dft", "energy_above_hull_meV_per_atom": 45, "magnetic_order": "none"}, "notes_on_the_results": {"notes": ["By Löwdin's projections, Br1's p orbital along the axis of Vzz holds 1.76 electrons, and the two across it 1.86 each on average; Br2's p orbital along the axis of Vzz holds 1.76 electrons, and the two across it 1.86 each on average; Br3's p orbital along the axis of Vzz holds 1.81 electrons, and the two across it 1.82 each on average. These counts move charge from anions to cations, so they compare only between sites with like neighbours, and to about 0.03 electron. In our tests an imbalance of under 0.2 electron followed the gradient poorly."]}, "run_times": {"this_property": ["r²SCAN+rVV10 single point with electric field gradients (14 atoms, 90 k-points): 16 s on 16 vCPUs (Intel Xeon).", "r²SCAN+rVV10 single point (14 atoms, 90 k-points): 7 s on 16 vCPUs (AMD EPYC).", "Together these used 6.1 vCPU-minutes."]}}